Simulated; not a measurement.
{"formula": "AgMn2GeTe4", "space_group": "I-42m", "property": "lattice thermal conductivity", "of": {"temperature_K": 300}, "method": {"name": "the phonons' Boltzmann equation with three-phonon, four-phonon and isotope scattering but none by electrons or spins, and wave-like tunnelling between branches, on forces from r²SCAN+rVV10", "program": "The DFT code, phono3py 4.13 and FourPhonon 1.3, with our own scripts for the force constants", "known_error": "In our test of r²SCAN near 300 K on 44 crystals that are bonded in three dimensions, it lay typically 13% above single crystals' measured values and 50% above polycrystals', and one in ten was off by a factor of 2. None of those was a metal or a magnet, or held hydrogen."}, "notes": ["The crystal is taken as perfectly ordered, and any mixing of its elements on one kind of site, as in a solid solution, would usually lower the conductivity, and greatly if their masses differ widely.", "The conductivity is a mean over directions, for the perfect lattice as it is at 0 K, whether or not that survives to this temperature.", "The force constants were fitted to the forces in 140 randomly displaced supercells, without the long-range forces of Born charges, which need a gap.", "The forces are those of the ferromagnetic state that was calculated, at 0 K. Heat that the spins carry is left out, and so is their scattering of phonons. That scattering would lower the lattice's part, above all where the spins are disordered.", "The strongest bonds set the cubic forces' share, which says little of a loosely held atom.", "The carriers' medians are weighted by the heat that each mode carries, and that of the free path needn't be the product of the other two. These medians follow whichever modes still carry the heat, so more scattering can raise them.", "Branches are counted from the lowest at each wavevector.", "The phonons' mesh has 1,210 wavevectors, and a listed mode's share of the heat is that of all its equivalent wavevectors together. The modes nearest Γ also stand for the longer waves that the mesh misses, so their shares, and those of the lowest frequencies, depend on the mesh. The four-phonon rates are sampled at random, so the lifetime and share of a mode that is scattered mostly that way can be far off.", "Tunnelling between branches is in the conductivity, and is left out of the shares of the heat and of the medians.", "The heat capacity and the diffusivity too are the vibrations' alone.", "The supercells' electrons are smeared by 0.2 eV, which weakens any anomaly that comes from the Fermi surface.", "Wavevectors q are in the reciprocal axes of the conventional cell.", "The values leave out spin–orbit coupling.", "The remaining notes are on the crystal's structure and ground state.", "r²SCAN+rVV10 can give a metal moments that are too large, or that the real one lacks, and can choose the wrong order."], "caution": "The crystal's structure or ground state is in some doubt; see the notes after the results.", "structure": {"cell": {"a": 6.35, "c": 12.397}, "sites": [["Ag", "2a", 0, 0, 0], ["Mn", "4d", 0, 0.5, 0.25], ["Ge", "2b", 0, 0, 0.5], ["Te", "8i", 0.2462, 0.2462, 0.3715]], "relaxed_in": "r²SCAN+rVV10", "starting_structure": "a calculated one from the Alexandria database"}, "values": {"conductivity_W_per_m_K": 1.5, "conductivity_by_axis_W_per_m_K": {"a": 1.5, "b": 1.5, "c": 1.4}, "isotopically_pure_conductivity_W_per_m_K": 1.5, "conductivity_in_100_nm_grains_W_per_m_K": 1.0, "conductivity_by_axis_within_one_100_nm_grain_W_per_m_K": {"a": 1.1, "b": 1.1, "c": 0.94}, "frequency_below_which_heat_is_carried_in_100_nm_grains_cm-1": {"50%": 35, "90%": 91}, "percent_of_heat_by_the_lowest_three_branches_in_100_nm_grains": 48, "lattice_thermal_diffusivity_mm2_per_s": 1.2, "isochoric_heat_capacity_MJ_per_m3_K": 1.28, "heat_carriers": {"median_free_path_nm": 26, "median_speed_km_per_s": 1.3, "median_lifetime_ps": 18, "percent_of_heat_capacity_that_carries_half_the_heat": 1.3}, "frequency_below_which_heat_is_carried_cm-1": {"50%": 23, "90%": 77}, "percent_of_heat_by_frequency_cm-1": {"0 to 20": 38, "20 to 40": 32, "40 to 60": 15, "60 to 80": 6, "80 to 100": 3, "100 to 120": 5, "over 120": 1}, "percent_of_heat_by_branch": {"1": 22, "2": 22, "3": 18, "4": 3, "5": 9, "6": 3, "7 to 24": 23}, "modes_that_carry_the_most_heat": [{"branch": 3, "at": "q = (1/11, 0, 0)", "equivalent_wavevectors": 4, "frequency_cm-1": 15, "speed_km_per_s": 3.1, "lifetime_ps": 82, "percent_of_heat": 5.3}, {"branch": 3, "at": "q = (0, 0, 1/5)", "equivalent_wavevectors": 2, "frequency_cm-1": 16, "speed_km_per_s": 3.0, "lifetime_ps": 110, "percent_of_heat": 3.8}, {"branch": 2, "at": "q = (1/11, 0, 0)", "equivalent_wavevectors": 4, "frequency_cm-1": 8, "speed_km_per_s": 1.6, "lifetime_ps": 180, "percent_of_heat": 3.0}, {"branch": 3, "at": "q = (1/11, 0, 1/5)", "equivalent_wavevectors": 8, "frequency_cm-1": 23, "speed_km_per_s": 3.0, "lifetime_ps": 26, "percent_of_heat": 3.0}, {"branch": 3, "at": "q = (1/11, 1/11, 0)", "equivalent_wavevectors": 4, "frequency_cm-1": 22, "speed_km_per_s": 3.0, "lifetime_ps": 40, "percent_of_heat": 2.3}, {"branch": 1, "at": "q = (1/11, 0, 1/5)", "equivalent_wavevectors": 8, "frequency_cm-1": 8, "speed_km_per_s": 1.1, "lifetime_ps": 140, "percent_of_heat": 2.2}, {"branch": 2, "at": "q = (1/11, 0, 1/5)", "equivalent_wavevectors": 8, "frequency_cm-1": 11, "speed_km_per_s": 1.6, "lifetime_ps": 71, "percent_of_heat": 2.2}, {"branch": 1, "at": "q = (1/11, 0, 0)", "equivalent_wavevectors": 4, "frequency_cm-1": 7, "speed_km_per_s": 1.5, "lifetime_ps": 120, "percent_of_heat": 1.8}], "heat_capacity_weighted_anharmonic_linewidth_percent_of_frequency": 2.4, "that_linewidth_without_four_phonon_scattering_percent": 1.3, "cubic_forces_at_classical_thermal_displacements_percent_of_harmonic": 25, "four_phonon_percent_of_heat_carrying_phonons_scattering": 28, "tunnelling_percent_of_conductivity": 5}, "ground_state": {"method": "r²SCAN+rVV10", "program": "dft", "energy_above_hull_meV_per_atom": 72, "magnetic_order": "ferromagnetic"}, "notes_on_the_results": {"notes": ["In r²SCAN+rVV10 the crystal has no gap, or one of under 0.1 eV. Heat that electrons carry, which is most of a good metal's, is left out, and so is their scattering of phonons. In our test, InAs, InSb and black phosphorus, whose calculated gaps are under 0.1 eV, came within 13% of their measured conductivities. Cu, TiC and θ-TaN came within 15% of the lattice's part in published calculations that have that scattering, but W was 4 times as high. Al was about 2 to 3.5 times as high as published even without it. TiN, HfN, TaC and NbC, which were checked for their high values, were 4 to 9 times as high as published lattice parts.", "The conductivity would be 52% higher without four-phonon scattering, and 1% lower in the relaxation-time approximation.", "Our own correction for the longest sound waves, which phono3py's mesh samples poorly, gives 11% of the conductivity.", "The grains' walls are taken to scatter every phonon. The conductivity in grains includes 0.08 W/(m K) of tunnelling, which was calculated again with the walls' scattering added to the modes' widths. The values by axis within one grain include tunnelling.", "Tunnelling isn't calculated again for the mean values without four-phonon scattering and with one isotope of each element, but is held at 0.08 W/(m K).", "By the fitted force constants, the lowest optical mode at Γ is 33 cm⁻¹, moving the atoms mostly perpendicular to c, with 51% of its kinetic energy on Te, 34% on Ag and 15% on Mn; and the lowest mode of the waves that double the cell, at the zone-boundary point q = (0, 0, 1), is 26 cm⁻¹, with 70% of its kinetic energy on Te and 25% on Mn. Under 40 cm⁻¹ the fit can be off by tens of cm⁻¹, and can hide a weak instability. A mode can be low because its atoms are heavy, so these shares needn't show which atom is held most loosely.", "A separate calculation of its harmonic spectrum, by frozen waves, found no imaginary mode at its own wavevectors.", "The remaining notes are on the crystal's structure and ground state.", "The ground state's bands, in r²SCAN+rVV10, touch or overlap only slightly, and that functional can close a real gap."]}, "run_times": {"this_property": ["Drawing of randomly displaced supercells: 1 s on 4 vCPUs (AMD EPYC).", "r²SCAN+rVV10 single point, 144 runs (spin-polarised): from 38 s (24 atoms, 32 k-points) to 3.2 min (40 atoms, 24 k-points) on 16 vCPUs, summing to 3.2 h.", "phono3py and FourPhonon, phonon Boltzmann transport with three-phonon scattering and randomly sampled four-phonon processes, after a fit of force constants to given forces (8 atoms, 1,210 three-phonon q-points): 2.2 min on 16 vCPUs (Intel Xeon).", "Together these used 52 vCPU-hours."]}}